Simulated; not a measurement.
{"formula": "C6H14Cl5MoN2O2", "space_group": "P-1", "property": "electric field gradients and quadrupole couplings", "method": {"name": "r²SCAN+rVV10", "program": "dft", "known_error": "In our tests on 74 crystals, none a known magnet or with a U, 83 quadrupole couplings lay typically 10% from the measured ones, but small ones can be far off, and in four salts with nearly degenerate d orbitals Fe's Mössbauer splittings were mostly 1.6 to 3 times too large."}, "notes": ["The gradients are for atoms at rest. Vzz is the tensor's principal value of largest size. A coupling is the size of eQVzz/h, for the isotope's tabulated quadrupole moment Q (Stone, IAEA, INDC(NDS)-0833, 2021). A site's number counts its element's sites in the structure's order.", "The gradients are those of the magnetic state, whose order, uneven filling of the orbitals or slight distortion can give a site a gradient or an asymmetry that the structure's symmetry forbids. Where it makes a site's atoms differ, the largest is given. An NQR line leaves out the hyperfine field of that order, which would split it.", "Our tests had no ²H, and no ¹⁴N in a molecule. Where water or a CH₃, NH₃ or NH₄ group turns, a measured coupling is an average, and can be far smaller.", "The remaining notes are on the crystal's structure and ground state.", "Without a U, the gap in r²SCAN+rVV10 of a compound with moments on an open d shell can be several times too narrow.", "r²SCAN+rVV10 can choose the wrong magnetic order, or give one to a crystal that really has none."], "caution": "Some of these results are doubtful; see the notes after them.", "values": {"sites": {"N1": {"Vzz_1e21_V_per_m2": -6.58, "asymmetry": 0.06, "isotope": "14N", "quadrupole_coupling_size_MHz": 3.25, "highest_NQR_line_MHz": 2.49}, "N2": {"Vzz_1e21_V_per_m2": -2.7, "asymmetry": 0.08, "isotope": "14N", "quadrupole_coupling_size_MHz": 1.33, "highest_NQR_line_MHz": 1.03}, "H1": {"Vzz_1e21_V_per_m2": 2.7, "asymmetry": 0.08, "isotope": "2H", "quadrupole_coupling_size_MHz": 0.186, "highest_NQR_line_MHz": 0.143}, "H2": {"Vzz_1e21_V_per_m2": 2.68, "asymmetry": 0.08, "isotope": "2H", "quadrupole_coupling_size_MHz": 0.185, "highest_NQR_line_MHz": 0.143}, "H3": {"Vzz_1e21_V_per_m2": 2.7, "asymmetry": 0.1, "isotope": "2H", "quadrupole_coupling_size_MHz": 0.187, "highest_NQR_line_MHz": 0.145}, "H4": {"Vzz_1e21_V_per_m2": 2.5, "asymmetry": 0.09, "isotope": "2H", "quadrupole_coupling_size_MHz": 0.173, "highest_NQR_line_MHz": 0.133}, "H5": {"Vzz_1e21_V_per_m2": 2.68, "asymmetry": 0.07, "isotope": "2H", "quadrupole_coupling_size_MHz": 0.185, "highest_NQR_line_MHz": 0.142}, "H6": {"Vzz_1e21_V_per_m2": 2.78, "asymmetry": 0.07, "isotope": "2H", "quadrupole_coupling_size_MHz": 0.192, "highest_NQR_line_MHz": 0.148}, "H7": {"Vzz_1e21_V_per_m2": 2.66, "asymmetry": 0.09, "isotope": "2H", "quadrupole_coupling_size_MHz": 0.184, "highest_NQR_line_MHz": 0.142}, "H8": {"Vzz_1e21_V_per_m2": 2.71, "asymmetry": 0.11, "isotope": "2H", "quadrupole_coupling_size_MHz": 0.187, "highest_NQR_line_MHz": 0.146}, "H9": {"Vzz_1e21_V_per_m2": 2.69, "asymmetry": 0.09, "isotope": "2H", "quadrupole_coupling_size_MHz": 0.186, "highest_NQR_line_MHz": 0.143}, "H10": {"Vzz_1e21_V_per_m2": 2.54, "asymmetry": 0.1, "isotope": "2H", "quadrupole_coupling_size_MHz": 0.175, "highest_NQR_line_MHz": 0.136}, "H11": {"Vzz_1e21_V_per_m2": 2.74, "asymmetry": 0.06, "isotope": "2H", "quadrupole_coupling_size_MHz": 0.189, "highest_NQR_line_MHz": 0.144}, "H12": {"Vzz_1e21_V_per_m2": 2.73, "asymmetry": 0.08, "isotope": "2H", "quadrupole_coupling_size_MHz": 0.188, "highest_NQR_line_MHz": 0.145}, "H13": {"Vzz_1e21_V_per_m2": 2.67, "asymmetry": 0.08, "isotope": "2H", "quadrupole_coupling_size_MHz": 0.184, "highest_NQR_line_MHz": 0.142}, "H14": {"Vzz_1e21_V_per_m2": 2.73, "asymmetry": 0.08, "isotope": "2H", "quadrupole_coupling_size_MHz": 0.188, "highest_NQR_line_MHz": 0.145}, "Mo": {"Vzz_1e21_V_per_m2": 1.23, "asymmetry": 0.85, "isotope": "95Mo", "quadrupole_coupling_size_MHz": 0.652, "highest_NQR_line_MHz": 0.177}, "C1": {"Vzz_1e21_V_per_m2": 3.55, "asymmetry": 0.19}, "C2": {"Vzz_1e21_V_per_m2": 3.54, "asymmetry": 0.71}, "C3": {"Vzz_1e21_V_per_m2": 3.49, "asymmetry": 0.15}, "C4": {"Vzz_1e21_V_per_m2": 4.28, "asymmetry": 0.06}, "C5": {"Vzz_1e21_V_per_m2": -3.87, "asymmetry": 0.61}, "C6": {"Vzz_1e21_V_per_m2": 4.01, "asymmetry": 0.1}, "O1": {"Vzz_1e21_V_per_m2": -11.3, "asymmetry": 0.91, "isotope": "17O", "quadrupole_coupling_size_MHz": 7.01, "highest_NQR_line_MHz": 1.88}, "O2": {"Vzz_1e21_V_per_m2": -5.28, "asymmetry": 0.06, "isotope": "17O", "quadrupole_coupling_size_MHz": 3.27, "highest_NQR_line_MHz": 0.981}, "Cl1": {"Vzz_1e21_V_per_m2": 12.7, "asymmetry": 0.13, "Vzz_axis": "towards a neighbouring Mo", "isotope": "35Cl", "quadrupole_coupling_size_MHz": 25.1, "highest_NQR_line_MHz": 12.6}, "Cl2": {"Vzz_1e21_V_per_m2": 13.1, "asymmetry": 0.06, "Vzz_axis": "towards a neighbouring Mo", "isotope": "35Cl", "quadrupole_coupling_size_MHz": 26.0, "highest_NQR_line_MHz": 13.0}, "Cl3": {"Vzz_1e21_V_per_m2": 13.4, "asymmetry": 0.1, "Vzz_axis": "towards a neighbouring Mo", "isotope": "35Cl", "quadrupole_coupling_size_MHz": 26.4, "highest_NQR_line_MHz": 13.2}, "Cl4": {"Vzz_1e21_V_per_m2": 35.6, "asymmetry": 0.33, "Vzz_axis": "towards a neighbouring C", "isotope": "35Cl", "quadrupole_coupling_size_MHz": 70.4, "highest_NQR_line_MHz": 35.8}, "Cl5": {"Vzz_1e21_V_per_m2": 12.8, "asymmetry": 0.16, "Vzz_axis": "towards a neighbouring Mo", "isotope": "35Cl", "quadrupole_coupling_size_MHz": 25.3, "highest_NQR_line_MHz": 12.7}}}, "structure": {"cell": {"a": 8.692, "b": 8.903, "c": 11.248, "alpha": 96.73, "beta": 102.8, "gamma": 120.18}, "sites": [["N", "2i", 0.0187, 0.3224, 0.23], ["N", "2i", 0.4298, 0.248, 0.7747], ["H", "2i", 0.126, 0.5593, 0.3683], ["H", "2i", 0.0831, 0.6315, 0.6269], ["H", "2i", 0.0988, 0.7189, 0.9636], ["H", "2i", 0.0308, 0.1437, 0.107], ["H", "2i", 0.021, 0.5046, 0.8646], ["H", "2i", 0.1347, 0.3841, 0.4257], ["H", "2i", 0.2306, 0.7016, 0.8678], ["H", "2i", 0.2662, 0.9679, 0.698], ["H", "2i", 0.2805, 0.0501, 0.8568], ["H", "2i", 0.2672, 0.1522, 0.5877], ["H", "2i", 0.2981, 0.5945, 0.0982], ["H", "2i", 0.4803, 0.6416, 0.032], ["H", "2i", 0.4752, 0.0536, 0.8282], ["H", "2i", 0.4162, 0.4791, 0.1217], ["Mo", "2i", 0.2143, 0.9514, 0.2732], ["C", "2i", 0.0518, 0.4143, 0.3576], ["C", "2i", 0.0646, 0.2035, 0.2074], ["C", "2i", 0.0889, 0.6489, 0.8733], ["C", "2i", 0.357, 0.0661, 0.7896], ["C", "2i", 0.3695, 0.2696, 0.6673], ["C", "2i", 0.432, 0.6056, 0.1119], ["O", "2i", 0.1404, 0.1596, 0.2925], ["O", "2i", 0.2608, 0.7919, 0.2465], ["Cl", "2i", 0.0698, 0.8603, 0.4299], ["Cl", "2i", 0.0956, 0.2271, 0.8836], ["Cl", "2i", 0.3393, 0.0968, 0.1183], ["Cl", "2i", 0.4408, 0.4729, 0.6428], ["Cl", "2i", 0.4996, 0.1761, 0.4336]], "relaxed_in": "r²SCAN+rVV10", "starting_structure": "a measured one from the Crystallography Open Database"}, "ground_state": {"method": "r²SCAN+rVV10", "program": "dft", "energy_above_hull_meV_per_atom": 184, "magnetic_order": "antiferromagnetic", "kind_of_order_is_decided_in_this_method": false}, "notes_on_the_results": {"notes": ["By Löwdin's projections, Cl2's p orbital along the axis of Vzz holds 1.69 electrons, and the two across it 1.92 each on average; Cl3's p orbital along the axis of Vzz holds 1.69 electrons, and the two across it 1.91 each on average; Cl4's p orbital along the axis of Vzz holds 1.22 electrons, and the two across it 1.88 each on average. These counts move charge from anions to cations, so they compare only between sites with like neighbours, and to about 0.03 electron. In our tests such counts followed large changes of a gradient, but not always those of about 10%.", "Where the asymmetry is near 1, Vzz's sign and axis say little.", "The remaining notes are on the crystal's structure and ground state.", "The magnetic order is undecided, since the lowest states are too close to rank with confidence.", "The gap depends on the order: in r²SCAN+rVV10 and on the same k-points, another state, with a net moment of 1.0 μB per formula unit, has a gap that is 0.07 eV narrower."]}, "run_times": {"this_property": ["r²SCAN+rVV10 single point with electric field gradients (60 atoms, 75 k-points, spin-polarised): 2.3 min on 16 vCPUs (AMD EPYC).", "r²SCAN+rVV10 single point (60 atoms, 75 k-points, spin-polarised): 3.6 min on 16 vCPUs (AMD EPYC).", "Together these used 94 vCPU-minutes."]}}